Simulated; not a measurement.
{"formula": "SrGe(AsO4)2", "space_group": "C2/m", "property": "refractive index and optical absorption", "method": {"name": "r²SCAN by independent particles, moved to HSE06's gap, without excitons, local fields, phonons or spin–orbit coupling", "program": "dft", "known_error": "In our tests on 54 crystals with direct gaps over 1.2 eV, it missed the refractive index measured below the gap by 3% on average, while Abbe numbers were about a quarter too high, and absorption near the edge was often only half the measured."}, "notes": ["The remaining notes are on the crystal's structure and ground state.", "The gap in r²SCAN is typically 20 to 30% too narrow, by our tests."], "structure": {"cell": {"a": 7.983, "b": 5.335, "c": 7.415, "beta": 93.96}, "sites": [["Sr", "2a", 0, 0, 0], ["Ge", "2c", 0, 0, 0.5], ["As", "4i", 0.3691, 0, 0.7053], ["O", "4i", 0.2308, 0, 0.5237], ["O", "4i", 0.3062, 0, 0.913], ["O", "8j", 0.006, 0.2411, 0.3112]], "relaxed_in": "r²SCAN", "starting_structure": "a calculated one, made by putting other elements into a structure from the Materials Project or the Crystallography Open Database and relaxing it with the learned potential PET-OMat"}, "values": {"refractive_index_at_long_wavelengths": 1.75, "electronic_permittivity": 3.05, "refractive_index_at_589_nm": 1.77, "refractive_index_at_589_nm_by_polarisation": {"perpendicular to the bc plane": 1.75, "along b": 1.75, "along c": 1.8}, "birefringence_at_long_wavelengths": 0.054, "birefringence_at_589_nm": 0.056, "abbe_number": 52, "onset_of_direct_absorption_at_1_per_μm_eV": 5.28, "onset_above_band_gap_eV": 0.32, "onset_of_direct_absorption_at_10_per_μm_eV": 6.39, "direct_absorption_at_589_nm_per_μm": 0, "efficiency_of_an_ideal_solar_cell_0.5_μm_thick_by_direct_absorption_percent": 0.0}, "ground_state": {"method": "r²SCAN", "program": "dft", "energy_above_hull_meV_per_atom": 28, "magnetic_order": "none"}, "notes_on_the_results": {"notes": ["Every transition is moved up by 1.23 eV, which makes the least direct gap 5.10 eV, as in HSE06. The band gap in HSE06 is 4.96 eV, and without phonons nothing is absorbed between the two.", "The transition across r²SCAN's least direct gap, at Γ, is weak: its Kane energy 2|p|²/m is 0.86 eV, as a mean over polarisations. The first transition at that point whose mean Kane energy is 1 eV or more lies 0.57 eV higher.", "Some polarisation reaches 1 per μm at 5.12 eV, and at 6.14 eV all of them do, a spread of 1.02 eV. The first polarisation lies along b and the last at 9° from c, 90° apart.", "Up to 12 eV, the mean ε₂, smoothed, has peaks of 2.3 at 8.2 eV and 3.7 at 10.9 eV.", "The onsets share the error of HSE06's gap. In our tests on crystals other than halides to which it gave 4 to 6 eV, HSE06 missed 14 measured band gaps by 0.4 eV on average, nearly always too narrow, and 28 edges of absorption by as much, either way."]}, "run_times": {"this_property": ["HSE06 single point with band energies (12 atoms, 36 k-points, bands at 3 k-points): 13 s on 16 vCPUs (AMD EPYC).", "r²SCAN single point with independent-particle optics, 2 runs (12 atoms, 108 k-points): 13 s (1 k-point for the optics, 26 empty bands) and 3.0 min (40 empty bands) on 4 vCPUs (AMD EPYC).", "Together these used 16 vCPU-minutes."]}}